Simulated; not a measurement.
{"formula": "Ba2MnO4", "space_group": "I4/mmm", "property": "magnetic ground state among collinear orders", "method": {"name": "r²SCAN+U (U = 1.7 eV on Mn)", "program": "dft", "known_error": "On oxides and halides with a U in our tests, it told rightly whether a magnet has a net moment or is an antiferromagnet in 158 of 184, missed measured ordered moments by 0.3 μB on average, and gave an order to 10 of 11 that really have none. Its competing phases and elements may have used one too. Put on one zero, their energies agreed within 0.13 meV per atom in nine of ten, but about one magnetic run in fifty ended in another state."}, "notes": ["The moments are spins alone, and a site's is that within a sphere whose radius is about 0.4 of its atom's shortest bond.", "In our tests on oxides, the gap in r²SCAN with a U missed measured ones by 0.5 eV on average, and was about as often too wide as too narrow."], "caution": "Some of these results are doubtful; see the notes after them.", "values": {"magnetic_order": "antiferromagnetic", "kind_of_order_is_decided_in_this_method": true, "net_moment_μB_per_formula_unit": 0.0, "site_moments_μB": {"Mn": [2.62, -2.62]}, "list_of_orders": [{"order": "the ground state's order (spins opposed in all of the Mn–Mn pairs at 3.94 Å and half at 7.18 Å)", "energy_meV_per_magnetic_atom": -26}, {"order": "spins opposed in half of the Mn–Mn pairs at 3.94 Å and half at 7.18 Å", "energy_meV_per_magnetic_atom": -10.9}, {"order": "parallel spins", "energy_meV_per_magnetic_atom": 0}, {"order": "spins opposed in none of the Mn–Mn pairs at 3.94 Å and all at 7.18 Å", "energy_meV_per_magnetic_atom": 0.9}]}, "structure": {"cell": {"a": 3.93, "c": 13.259}, "sites": [["Ba", "4e", 0, 0, 0.356], ["Mn", "2a", 0, 0, 0], ["O", "4c", 0, 0.5, 0], ["O", "4e", 0, 0, 0.1451]], "relaxed_in": "r²SCAN+U (U = 1.7 eV on Mn)", "starting_structure": "a calculated one from the Materials Project"}, "ground_state": {"method": "r²SCAN+U", "program": "dft", "energy_above_hull_meV_per_atom": 27}, "notes_on_the_results": {"notes": ["By their coarse meshes of k-points, the list's energies can be several meV off.", "Learned potentials relaxed some other structures of this formula and put them higher, and DFT didn't calculate them, so one may still be lower.", "Spins are opposed in all of the Mn–Mn pairs at 3.93 Å and in none at 5.56 Å. The spins form alternating (110) layers, 2.8 Å apart. The pairs that O bridges at over 140° are Mn–O–Mn at 3.93 Å (180°), all opposed.", "This is the lowest state found from nine collinear starts. The list's distances and energies, per Mn, are from rougher runs with fewer k-points, on the structure relaxed from parallel spins. With the two compared states relaxed and with the full k-points, this state lies 27 meV per Mn below parallel spins. The list leaves out the state without moments, which lies at +2854. In the list, the states at 0 and +0.9 are metals."]}}